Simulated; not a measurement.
{"formula": "MnGe2Te2F2", "space_group": "P-4m2", "property": "refractive index and optical absorption", "method": {"name": "r²SCAN by independent particles, moved to HSE06's gap, without excitons, local fields, phonons or spin–orbit coupling", "program": "dft", "known_error": "We have no test on magnets, and in our tests on 54 other crystals with direct gaps over 1.2 eV, it missed the refractive index measured below the gap by 3% on average."}, "notes": ["In a magnet one shift for all transitions is crude, and those within an ion's own shell, which colour many such crystals, are missing. If p, d or f levels of Te form a band edge, spin–orbit coupling mixes them, which can brighten a weak or forbidden transition, though not one that parity forbids.", "HSE06 can hold up moments and open a false gap in a compound that is really a metal, as many with one d electron or a mixed valence are.", "The onsets share the error of HSE06's gap. We have no test on such magnets, and in our tests on 44 magnetic insulators of 3d metals HSE06 missed the measured gap by 0.7 eV on average.", "The remaining notes are on the crystal's structure and ground state.", "r²SCAN can choose the wrong magnetic order, or give one to a crystal that really has none."], "caution": "Some of these results are doubtful; see the notes after them.", "structure": {"cell": {"a": 3.936, "c": 9.434}, "sites": [["Mn", "1a", 0, 0, 0], ["Ge", "2g", 0, 0.5, 0.3561], ["Te", "2g", 0, 0.5, 0.8032], ["F", "1c", 0.5, 0.5, 0.5], ["F", "1d", 0, 0, 0.5]], "relaxed_in": "r²SCAN", "starting_structure": "a calculated one from the Open Quantum Materials Database"}, "values": {"refractive_index_at_long_wavelengths": 3.27, "electronic_permittivity": 10.7, "refractive_index_at_589_nm": 4.46, "refractive_index_at_589_nm_by_polarisation": {"across c": 4.76, "along c": 3.78}, "birefringence_at_long_wavelengths": 0.445, "birefringence_at_589_nm": 0.988, "abbe_number": null, "onset_of_direct_absorption_at_1_per_μm_eV": 2.0, "onset_above_band_gap_eV": 1.34, "onset_of_direct_absorption_at_10_per_μm_eV": 2.11, "direct_absorption_at_589_nm_per_μm": 9.4, "efficiency_of_an_ideal_solar_cell_0.5_μm_thick_by_direct_absorption_percent": 5.0}, "ground_state": {"method": "r²SCAN", "program": "dft", "energy_above_hull_meV_per_atom": 435, "magnetic_order": "antiferromagnetic"}, "notes_on_the_results": {"notes": ["Every transition is moved up by 0.44 eV, which makes the least direct gap 1.81 eV, as in HSE06. The band gap in HSE06 is 0.67 eV, and without phonons nothing is absorbed between the two.", "The transition across r²SCAN's least direct gap is forbidden or nearly so: its Kane energy 2|p|²/m is under 0.01 eV. The first transition at that point whose mean Kane energy is 1 eV or more lies 0.17 eV higher.", "The polarisations' onsets lie close together: their spread, from where one reaches 1 per μm to where all do, is 0.01 eV.", "Up to 9 eV, the mean ε₂, smoothed, has a peak of 19 at 3.3 eV.", "Light of 589 nm lies above the direct gap, so the index there is the real part of a complex one, which we haven't tested and which can change fast with the wavelength. The mean index rises by 0.7686 from 656 to 486 nm, for an Abbe number of 4.5, which doesn't count, since the crystal absorbs at or near those wavelengths.", "Sunlight (AM1.5G) offers 61.1 mA/cm² above the band gap of 0.67 eV, of which a film 500 nm thick on a mirror, with no reflection at its front, absorbs 15.3 by direct transitions. With only the radiative loss of a perfect absorber with that gap, a film's efficiency would be 5.0%. With so indirect a gap a real film also absorbs with a phonon's help, as silicon does, and could be far more efficient.", "The remaining notes are on the crystal's structure and ground state.", "Without a U, the gap in r²SCAN of a compound with moments on an open d shell can be several times too narrow."]}, "run_times": {"this_property": ["HSE06 single point with band energies (14 atoms, 32 k-points, bands at 4 k-points, spin-polarised): 85 s on 16 vCPUs (AMD EPYC).", "PBEsol+U single point (14 atoms, 9 k-points, spin-polarised): 8 s on 4 vCPUs (AMD EPYC).", "HSE06 single point (14 atoms, 32 k-points, spin-polarised): 1.9 min on 16 vCPUs (AMD EPYC).", "r²SCAN single point with independent-particle optics, 2 runs (14 atoms, 147 k-points, spin-polarised): 1.9 min (1 k-point for the optics, 31 empty bands) and 16 min (66 empty bands) on 4 vCPUs (AMD EPYC).", "Together these used 2.1 vCPU-hours."]}}